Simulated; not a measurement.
{"formula": "B4C", "space_group": "Cm", "property": "an insulator's quasiparticle gap, as photoemission measures it", "method": {"name": "G₀W₀, starting from the crystal as relaxed in r²SCAN", "program": "dft", "settings": {"start": "PBE"}, "as_run": ["G₀W₀ from PBE, by the DFT code, on the structure that r²SCAN relaxed in the DFT code, with the screening's full dependence on frequency and without spin–orbit coupling or phonons."], "by_quantity": ["band gap, least direct gap: G₀W₀ from PBE"], "in_general": "One step of many-body perturbation theory corrects a starting functional's band edges for screened exchange and correlation. Excitons, phonons and spin–orbit coupling, which usually lower absorption edges, are left out. Started from r²SCAN it averaged 0.1 eV above 24 simple solids' measured gaps, and started from HSE06 0.3, scattering by 0.2. From r²SCAN, shallow filled d levels left gaps too narrow, by 1.4 eV in CuCl and 0.5 in ZnO, probably partly because our basis is incomplete. The DFT code calculates the quasiparticle levels. Our own scripts extrapolate them in plane waves and k-points, interpolate the corrections onto the crystal's denser bands, and for heavy atoms may estimate spin–orbit coupling from its effect in r²SCAN.", "caveats": ["One step of GW depends on its start. From PBE it usually leaves gaps too narrow, most with shallow filled d levels, or where it more than doubles PBE's gap.", "Real boron carbide has mostly B₁₁C icosahedra and C–B–C chains, and is rhombohedral because the C takes different places in different icosahedra. In this ordered monoclinic model it always takes the same."]}, "notes": ["G₀W₀ from PBE, by the DFT code, on the structure that r²SCAN relaxed in the DFT code, with the screening's full dependence on frequency and without spin–orbit coupling or phonons."], "values": {"band_gap_by_G₀W₀_from_PBE_in_eV": 3.91, "least_direct_gap_by_G₀W₀_from_PBE_in_eV": 4.27, "excess_of_the_least_direct_gap_over_the_band_gap_by_G₀W₀_from_PBE_in_eV": 0.36}, "structure": {"cell": {"a": 8.753, "b": 5.594, "c": 5.045, "beta": 118.8}, "sites": [["B", "2a", 0, 0, 0], ["B", "2a", 0.1852, 0, 0.6568], ["B", "2a", 0.3834, 0, 0.6312], ["B", "2a", 0.6939, 0, 0.8083], ["B", "4b", 0.0249, 0.1625, 0.324], ["B", "4b", 0.1327, 0.2568, 0.1185], ["B", "4b", 0.2509, 0.2543, 0.5141], ["B", "4b", 0.3566, 0.161, 0.304], ["C", "2a", 0.1965, 0, 0.9944], ["C", "2a", 0.5729, 0, 0.9232], ["C", "2a", 0.8177, 0, 0.701]], "relaxed_in": "r²SCAN", "starting_structure": "a calculated one from the Materials Project"}, "notes_on_the_results": {"notes": ["Band gap by G₀W₀: 3.91 eV, indirect, from the zone-boundary point k = (1, 0, 0) to the zone-boundary point k = (0, 0, 0.5). The least direct gap is 4.27 eV, at the zone-boundary point k = (1, 0, 0). Here k is in the reciprocal axes of the conventional cell.", "In PBE, G₀W₀'s two edge states lie 2.92 eV apart. With bare exact exchange in place of PBE's exchange and correlation they would lie 9.5 eV apart, so screening takes back 5.6 eV. The quasiparticles' weights Z are 0.80 at the top and 0.81 at the bottom.", "Convergence: 64 k-points, with the screening and the empty bands cut off at 100 eV, give an unconverged 3.78 eV. Extrapolating the mesh, from 32 and 64 points, changes that by 0.00 eV. Extrapolating the basis, by runs with harder PAW files and cutoffs of up to 400 eV on a coarser mesh, and by a remainder that is fitted to higher cutoffs in small cells, changes it by +0.13 eV. The numerical error is about ±0.06 eV, mostly from the basis."], "on_the_method": {"caveats": ["The numerical error is about ±0.06 eV, mostly from the basis."], "uncertainty_of_the_calculation": {"band gap": "0.06 eV"}}}, "run_times": {"this_calculation": ["G₀W₀@PBE quasiparticle energies with their ground state, 5 runs (15 atoms): from 9 s (4 k-points, 270 bands, 100 eV screening cutoff) to 8.1 min (4×4×4 k-mesh, 270 bands, 100 eV screening cutoff) on 4 vCPUs (AMD EPYC), summing to 13 min.", "G₀W₀@PBE quasiparticle energies with their ground state (15 atoms, 4 k-points, 1,990 bands, 400 eV screening cutoff): 5.8 min on 16 vCPUs (AMD EPYC).", "Together these used 2.4 vCPU-hours."]}}